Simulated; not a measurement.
{"formula": "ZrRh4Zn2In", "space_group": "P4/mmm", "property": "plasma frequency and Fermi velocity", "method": {"name": "r²SCAN", "program": "The DFT code and BoltzTraP2 26.3.1", "known_error": "In our tests on 28 metals, its plasma frequencies missed the measured ones by 13% in the median and were mostly too high, most of all in the magnets Fe and FeSn, at 1.7 and 2.6 times the measured."}, "notes": ["BoltzTraP2 interpolated the bands from 168 irreducible k-points. The sums over the Fermi surface are at 300 K, without spin–orbit coupling. The plasma frequency is Drude's, unscreened. All electrons are taken to have one mean free path λ, which isn't calculated. Correlations that make electrons heavier are left out."], "structure": {"cell": {"a": 4.38, "c": 6.291}, "sites": [["Zr", "1a", 0, 0, 0], ["Rh", "4i", 0, 0.5, 0.2516], ["Zn", "1b", 0, 0, 0.5], ["Zn", "1c", 0.5, 0.5, 0], ["In", "1d", 0.5, 0.5, 0.5]], "relaxed_in": "r²SCAN", "starting_structure": "a calculated one from the Open Quantum Materials Database"}, "values": {"plasma_frequency_eV": 3.65, "rms_fermi_velocity_1e5_m_per_s": 6.2, "resistivity_times_mean_free_path_1e-16_ohm_m2": 25.5, "lowest_plasma_frequency_eV": 3.57, "highest_plasma_frequency_eV": 3.82, "resistivity_times_mean_free_path_along_best_axis_1e-16_ohm_m2": 23.1, "resistivity_times_mean_free_path_along_worst_axis_1e-16_ohm_m2": 26.9}, "ground_state": {"method": "r²SCAN", "program": "dft", "energy_above_hull_meV_per_atom": 0, "magnetic_order": "none"}, "notes_on_the_results": {"notes": ["The plasma frequency is 3.57 eV in the ab plane and 3.82 along c, with a root mean square of 3.65. On their own k-mesh, these sums have 0.20 states per eV and atom at the Fermi level.", "The resistivity times λ is 26.9 × 10⁻¹⁶ Ω m² in the ab plane and 23.1 along c, with a harmonic mean of 25.5."]}, "run_times": {"this_property": ["r²SCAN single point with band energies, 2 runs (8 atoms, 392 k-points): 12 s (bands at 75 k-points) and 19 s (bands at 168 k-points) on 4 vCPUs (AMD EPYC).", "r²SCAN single point with band energies (8 atoms, 392 k-points, bands at 320 k-points): 12 s on 16 vCPUs (AMD EPYC).", "BoltzTraP2, band interpolation and Boltzmann transport, 2 runs (8 atoms, 7 bands): 14 s (75 irreducible k-points) and 16 s (168 irreducible k-points) on 4 vCPUs (AMD EPYC).", "Together these used 7.3 vCPU-minutes."]}}